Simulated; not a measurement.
{"formula": "YHBr3", "space_group": "P2/c", "property": "Bader charges", "method": {"name": "r²SCAN+rVV10, with Bader's analysis of the density", "program": "our DFT code", "known_error": "In our tests on over 100 crystals, our DFT code's and VASP's mean charges of an element differed by 0.01 e in the median, and by about 0.3 e at most, in perchlorates, where our DFT code's match a calculation with all the electrons."}, "notes": ["A Bader charge is not an oxidation state: in a salt it's usually smaller, and in an alloy it also counts how the atoms share the space.", "Our own script averages the atoms' charges, and gives any maximum of the density on a bond between two like atoms of a non-metal or metalloid to those atoms.", "The remaining notes are on the crystal's structure and ground state.", "The gap of a halide in r²SCAN+rVV10 is typically 25 to 35% too narrow, by our tests."], "caution": "The crystal's structure or ground state is in some doubt; see the notes after the results.", "structure": {"cell": {"a": 7.096, "b": 7.263, "c": 13.247, "beta": 108.93}, "sites": [["Y", "4g", 0.0002, 0.2514, 0.0875], ["H", "4g", 0.0548, 0.2992, 0.7549], ["Br", "4g", 0.2414, 0.0614, -0.0031], ["Br", "4g", 0.2566, 0.4471, 0.5782], ["Br", "4g", 0.2691, 0.2506, 0.2957]], "relaxed_in": "r²SCAN+rVV10", "starting_structure": "a calculated one from the Alexandria database"}, "values": {"mean_charges_e": {"Y": 2.09, "H": -0.01, "Br": -0.69}, "mean_basin_volumes_Å3": {"Y": 15.4, "H": 10.1, "Br": 40.0}}, "ground_state": {"method": "r²SCAN+rVV10", "program": "our DFT code", "energy_above_hull_meV_per_atom": 59, "magnetic_order": "none"}, "notes_on_the_results": {"notes": ["The basins leave out 10% of the cell, where the density is under 0.001 electrons per bohr³.", "The remaining notes are on the crystal's structure and ground state.", "The crystal's relaxation moved far from the starting structure."]}, "run_times": {"this_property": ["Our DFT code, r²SCAN+rVV10 single point with Bader charges (20 atoms, 75 k-points): 23 s on 16 vCPUs (Intel Xeon)."]}}